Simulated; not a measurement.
{"formula": "Ba2B2O5", "space_group": "P2_1/c", "property": "surface energy and band edges", "of": {"face": "(2 1 1)", "termination": "2 O, with 2 O at 0.55 Å and Ba2B2O3 at 0.87 Å beneath it as cut"}, "method": {"name": "r²SCAN on a slab", "program": "dft"}, "notes": ["The cut breaks 12.4 Ba–O (2.60 to 3.05 Å) bonds per nm², for the two new faces together.", "The slab is bare and stoichiometric. A learned potential (PET-OMat) chose its cut and starting positions, from which r²SCAN relaxed it.", "The remaining notes are on the crystal's structure and ground state.", "The gap in r²SCAN is typically 20 to 30% too narrow, by our tests."], "caution": "Some of these results are doubtful; see the notes after them.", "structure": {"cell": {"a": 8.467, "b": 5.517, "c": 12.229, "beta": 92.04}, "sites": [["Ba", "4e", 0.1164, 0.0337, 0.3661], ["Ba", "4e", 0.3793, 0.5761, 0.1531], ["B", "4e", 0.1604, 0.0334, 0.079], ["B", "4e", 0.3354, 0.5598, 0.4048], ["O", "4e", 0.1056, 0.6103, 0.6598], ["O", "4e", 0.1483, 0.2222, 0.5731], ["O", "4e", 0.2433, 0.6033, 0.4982], ["O", "4e", 0.3555, 0.1615, 0.8603], ["O", "4e", 0.3904, 0.7329, 0.8586]], "relaxed_in": "r²SCAN", "starting_structure": "a calculated one from the Materials Project", "slab": {"atoms": 144, "thickness_A": 12.9, "surface_cell": {"a": 13.42, "b": 13.91, "gamma": 107.9}}}, "values": {"surface_energy_J_per_m2": null, "ionisation_energy_eV": null, "electron_affinity_eV": null}, "ground_state": {"method": "r²SCAN", "program": "dft", "energy_above_hull_meV_per_atom": 4, "magnetic_order": "none"}, "notes_on_the_results": {"notes": ["More than 3.5 Å below the face, neighbouring atoms move 1.2 Å against each other as the slab relaxes, so it may no longer be a piece of this crystal. So its figures are unreliable, and none is given as a value."], "on_the_method": {"known_error": "None applies, since it gives no value."}}, "run_times": {"this_property": ["The learned potential PET-OMat, first guess at the structure, which DFT may not use (36 atoms): 10 s on 4 vCPUs (Intel Xeon).", "The learned potential PET-OMat, screening and relaxations of candidate slabs, 4 runs: from 9 s (at most 128 atoms) to 15 min (at most 128 atoms, 13 faces) on 16 vCPUs (Intel Xeon), summing to 24 min.", "r²SCAN relaxation in a fixed cell, 7 runs (cell with vacuum): from 16 s (36 atoms, 6 k-points, 7 steps) to 4.2 min (144 atoms, 4 k-points, 15 steps) on 16 vCPUs (AMD EPYC), summing to 7.1 min.", "r²SCAN single point, 10 runs: from 12 s (36 atoms, 32 k-points) to 71 s (144 atoms, 4 k-points, cell with vacuum) on 16 vCPUs, summing to 4.4 min.", "r²SCAN single point, 3 runs (36 atoms): from 24 s (6 k-points, cell with vacuum) to 25 s (24 k-points) on 4 vCPUs (AMD EPYC), summing to 74 s.", "r²SCAN single point with band energies, 3 runs (cell with vacuum): from 65 s (72 atoms, 12 k-points, bands at 22 k-points) to 2.1 min (108 atoms, 8 k-points, bands at 18 k-points) on 16 vCPUs, summing to 4.3 min.", "r²SCAN single point with band energies, 2 runs (36 atoms, bands at 1 k-point): 11 s (12 k-points) and 14 s (18 k-points) on 4 vCPUs (AMD EPYC).", "HSE06 single point with band energies (36 atoms, 12 k-points, bands at 2 k-points): 28 s on 16 vCPUs (AMD EPYC).", "HSE06 single point, 3 runs (cell with vacuum): from 28 s (36 atoms, 6 k-points) to 52 s (72 atoms, 3 k-points) on 16 vCPUs (AMD EPYC), summing to 2.1 min.", "Together these used 11 vCPU-hours.", "These runs were for 4 cuts of its faces together."]}}